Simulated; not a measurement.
{"formula": "TaNb14Ir", "space_group": "Cmmm", "property": "electric field gradients and quadrupole couplings", "method": {"name": "r²SCAN", "program": "dft", "known_error": "These runs use's own PAW data, which differ from the ground state's."}, "notes": ["The gradients are for atoms at rest. Vzz is the tensor's principal value of largest size. A coupling is the size of eQVzz/h, for the isotope's tabulated quadrupole moment Q (Stone, IAEA, INDC(NDS)-0833, 2021). A site's number counts its element's sites in the structure's order.", "Spin–orbit coupling is left out, which can move the gradients at and beside Ta and Ir. In our tests it moved some heavy elements' by next to nothing, and Bi's in Bi₂Se₃ by over half."], "caution": "Some of these results are doubtful; see the notes after them.", "values": {"sites": {"Ta": {"Vzz_1e21_V_per_m2": 16.7, "asymmetry": 0.43, "isotope": "181Ta", "quadrupole_coupling_size_MHz": 1279, "highest_NQR_line_MHz": 269}, "Nb1": {"Vzz_1e21_V_per_m2": -1.55, "asymmetry": 0.3, "isotope": "93Nb", "quadrupole_coupling_size_MHz": 12.0, "highest_NQR_line_MHz": 1.99}, "Nb2": {"Vzz_1e21_V_per_m2": 2.07, "asymmetry": 0.36, "isotope": "93Nb", "quadrupole_coupling_size_MHz": 16.0, "highest_NQR_line_MHz": 2.64}, "Nb3": {"Vzz_1e21_V_per_m2": -3.01, "asymmetry": 0.94, "isotope": "93Nb", "quadrupole_coupling_size_MHz": 23.3, "highest_NQR_line_MHz": 3.59}, "Nb4": {"Vzz_1e21_V_per_m2": 1.17, "asymmetry": 0.73, "isotope": "93Nb", "quadrupole_coupling_size_MHz": 9.02, "highest_NQR_line_MHz": 1.43}, "Nb5": {"Vzz_1e21_V_per_m2": 3.58, "asymmetry": 0.03, "isotope": "93Nb", "quadrupole_coupling_size_MHz": 27.7, "highest_NQR_line_MHz": 4.62}, "Nb6": {"Vzz_1e21_V_per_m2": -2.34, "asymmetry": 0.12, "isotope": "93Nb", "quadrupole_coupling_size_MHz": 18.1, "highest_NQR_line_MHz": 3.01}, "Ir": {"Vzz_1e21_V_per_m2": 2.9, "asymmetry": 0.62, "Vzz_axis": "along c", "isotope": "191Ir", "quadrupole_coupling_size_MHz": 57.2, "highest_NQR_line_MHz": 30.4}}}, "structure": {"cell": {"a": 6.552, "b": 9.321, "c": 9.258}, "sites": [["Ta", "2a", 0, 0, 0], ["Nb", "2c", 0.5, 0, 0.5], ["Nb", "2d", 0, 0, 0.5], ["Nb", "4e", 0.25, 0.25, 0], ["Nb", "4f", 0.25, 0.25, 0.5], ["Nb", "8n", 0, 0.2489, 0.2477], ["Nb", "8o", 0.2513, 0, 0.2456], ["Ir", "2b", 0.5, 0, 0]], "relaxed_in": "r²SCAN", "starting_structure": "a calculated one from the Alexandria database"}, "ground_state": {"method": "r²SCAN", "program": "dft", "energy_above_hull_meV_per_atom": 15, "magnetic_order": "none"}, "notes_on_the_results": {"notes": ["At Ir, a coarser mesh of k-points changes the gradient by 15%.", "By Löwdin's projections in the DFT code, Ir's d orbitals hold 7.80 electrons, and dxy + dx²−y² − (dxz + dyz)/2 − dz² is −0.01, with z along the axis of Vzz. These counts move charge from anions to cations, so they compare only between sites with like neighbours, and to about 0.03 electron. A positive imbalance makes Vzz more positive, but uneven p orbitals, which aren't counted, often outweigh it.", "The gradient at Ir is less sure than the known error says.", "At Ta, Nb1, Nb2, Nb3, Nb4, Nb5 and Nb6, a coarser mesh of k-points may change the gradient by up to a quarter, or by 0.04 × 10²¹ V/m² where it is small.", "Where the asymmetry is near 1, Vzz's sign and axis say little."]}, "run_times": {"this_property": ["r²SCAN single point with electric field gradients (16 atoms, 847 k-points): 3.5 min on 4 vCPUs (Intel Xeon).", "r²SCAN single point with electric field gradients on a coarser k-mesh as a check (16 atoms, 360 k-points): 60 s on 4 vCPUs (Intel Xeon).", "r²SCAN single point (16 atoms, 800 k-points): 40 s on 16 vCPUs (AMD EPYC).", "Together these used 29 vCPU-minutes."]}}